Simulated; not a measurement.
{"formula": "CrPdAs", "space_group": "P-62m", "property": "Bader charges", "method": {"name": "r²SCAN, with Bader's analysis of the density", "program": "our DFT code", "known_error": "In our tests on over 100 crystals, our DFT code's and VASP's mean charges of an element differed by 0.01 e in the median, and by about 0.3 e at most, in perchlorates, where our DFT code's match a calculation with all the electrons."}, "notes": ["Sites are numbered by element in the order of the structure's list, and are given only where an element's atoms differ by 0.05 e or more.", "A Bader charge is not an oxidation state: in a salt it's usually smaller, and in an alloy it also counts how the atoms share the space.", "Our own script averages the atoms' charges, and gives any maximum of the density on a bond between two like atoms of a non-metal or metalloid to those atoms.", "Electrons between the atoms, as in an electride, count as an atom's unless the density has a maximum there.", "The remaining notes are on the crystal's structure and ground state.", "r²SCAN puts the magnetic metals Cr, Fe and Co too low in energy beside many of their compounds, so one that has been made can seem unstable, most of all where that element is among its competing phases.", "r²SCAN can give a metal moments that are too large, or that the real one lacks, and can choose the wrong order.", "r²SCAN's large moments on Cr made several metals' volumes over 5% too large in our tests."], "values": {"mean_charges_e": {"Cr": 0.93, "Pd": -0.25, "As": -0.68}, "charges_of_unlike_sites_e": {"As1": -0.9, "As2": -0.57}, "mean_basin_volumes_Å3": {"Cr": 11.1, "Pd": 17.6, "As": 18.0}}, "structure": {"cell": {"a": 6.629, "c": 3.684}, "sites": [["Cr", "3f", 0.2707, 0, 0], ["Pd", "3g", 0.6146, 0, 0.5], ["As", "1b", 0, 0, 0.5], ["As", "2c", "1/3", "2/3", 0]], "relaxed_in": "r²SCAN", "starting_structure": "a calculated one from the Open Quantum Materials Database"}, "ground_state": {"method": "r²SCAN", "program": "our DFT code", "energy_above_hull_meV_per_atom": 63, "magnetic_order": "ferromagnetic"}, "notes_on_the_results": {"notes": ["The remaining notes are on the crystal's structure and ground state.", "Another structure of this formula, one from the Materials Project in space group P-62m too but with its atoms arranged differently, lies 62 meV per atom below the crystal."]}, "run_times": {"this_property": ["Our DFT code, r²SCAN single point with Bader charges (9 atoms, 896 k-points, spin-polarised): 2.1 min on 4 vCPUs (Intel Xeon)."]}}